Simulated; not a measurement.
{"formula": "Cs2RbSbBr6", "space_group": "P2_1/c", "property": "Bader charges", "method": {"name": "r²SCAN+rVV10, with Bader's analysis of the density", "program": "our DFT code", "known_error": "In our tests on over 100 crystals, our DFT code's and VASP's mean charges of an element differed by 0.01 e in the median, and by about 0.3 e at most, in perchlorates, where our DFT code's match a calculation with all the electrons."}, "notes": ["A Bader charge is not an oxidation state: in a salt it's usually smaller, and in an alloy it also counts how the atoms share the space.", "Our own script averages the atoms' charges, and gives any maximum of the density on a bond between two like atoms of a non-metal or metalloid to those atoms.", "The values leave out spin–orbit coupling.", "The remaining notes are on the crystal's structure and ground state.", "The gap of a halide in r²SCAN+rVV10 is typically 25 to 35% too narrow, by our tests.", "With spin–orbit coupling a gap in r²SCAN+rVV10 is usually too narrow, so it needn't be nearer the real one than the gap without."], "structure": {"cell": {"a": 7.794, "b": 8.727, "c": 14.209, "beta": 123.52}, "sites": [["Cs", "4e", 0.2901, 0.0846, 0.754], ["Rb", "2a", 0, 0, 0], ["Sb", "2d", 0.5, 0, 0.5], ["Br", "4e", 0.1862, 0.0173, 0.2701], ["Br", "4e", 0.2351, 0.6644, 0.0393], ["Br", "4e", 0.3835, 0.2171, 0.0436]], "relaxed_in": "r²SCAN+rVV10", "starting_structure": "a calculated one from the Alexandria database"}, "values": {"mean_charges_e": {"Cs": 0.86, "Rb": 0.83, "Sb": 1.46, "Br": -0.67}, "mean_basin_volumes_Å3": {"Cs": 40.5, "Rb": 27.9, "Sb": 20.2, "Br": 43.6}}, "ground_state": {"method": "r²SCAN+rVV10", "program": "our DFT code", "energy_above_hull_meV_per_atom": 33, "magnetic_order": "none"}, "notes_on_the_results": {"notes": ["The basins leave out 3% of the cell, where the density is under 0.001 electrons per bohr³."]}, "run_times": {"this_property": ["Our DFT code, r²SCAN+rVV10 single point with Bader charges (20 atoms, 60 k-points): 28 s on 16 vCPUs (Intel Xeon)."]}}